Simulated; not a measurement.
{"material": "amorphous Dy₀.₇Ga₀.₃O₀.₉₁N₀.₃₉ on GaN", "family": "amorphous insulators on GaN and silicon carbide", "design": {"channel": "GaN", "host": "Dy", "guest": "Ga", "share": 0.3, "nitrogen": 0.3}, "what": "one cell of amorphous Dy₀.₇Ga₀.₃O₀.₉₁N₀.₃₉", "formula": "Dy32Ga14N18O42", "method": "Quenched from the melt with the learned potential PET-MAD, which also gave the vibrations, and relaxed with its cell in r²SCAN (our DFT code). The gap with vibrations is from one snapshot, so its difference from the gap at rest is noisy. A gap is at Γ. It passes over one filled level for every 20 anions, and up to as many empty ones that are spread over fewer than ten atoms. The optical permittivity is from r²SCAN in VASP.", "check_against_measurements": {"summary": "Barriers for holes were compared with 18 photoemission values from three groups, mostly of simple oxides on GaN. A change of insulator within one group's values was 0.63 eV off, against 1.03 eV for predicting no change, but among the metal oxides alone it was hardly better than predicting no change. Barriers for electrons failed the same check (1.6 eV off, no better than no change), and oxynitrides, the interface's own dipole and the other properties are unchecked.", "properties": {"barrier for holes": {"bar": "missed, with an error in a change of 0.63 eV, where 0.5 was allowed and predicting no change gives 1.03", "least_change_taken_as_resolved": "0.65 eV"}}, "failed": {"barrier for electrons": "an error in a change of 1.63 eV, against a bar of 0.50 and 1.60 for predicting no change"}}, "known_limit": "Against 12 measured cases on GaN and SiC, ten of this method's conduction edges were within about 0.8 eV, as often high as low. MgO's was about 3 eV too low, and that of an oxide of Al and Ti 1.5 eV too high. So a change in the barrier for electrons between insulators was no better than predicting none. Where our DFT code holds a lanthanide's 4f shell in the core, it uses pslibrary's PAW files with an added f projector. That projector was set by agreement with VASP, so a repeat in VASP isn't wholly independent.", "caveats": ["The learned potential treated Dy as Y. DFT has Dy with its 4f shell in the core, so the edges leave out any 4f levels.", "By our own rule, a cell is partly crystallised if its cations' strongest Bragg peak is over half a perfect crystal's. Glassy ones have 0.15 to 0.4 of it, and some lie between.", "The hybrid's gaps of these glasses can miss those of real films by about 2 eV either way. Silica's is 9.9 eV against a measured 8.9 (Afanas'ev and Stesmans, 2000), and MgO's barriers on GaN are 2.3 eV for holes and 0.1 for electrons, against a measured 1.2 and 2.8 (Supardan and colleagues, 2019)."], "quench_ps": 14.1, "partly_crystallised": false, "density_g_cm3": 7.531, "optical_permittivity_zz": 4.421, "gap_ev": {"r2scan": 2.594, "hse06": 3.4, "dielectric_dependent_pbe0": 3.935, "dielectric_dependent_pbe0_with_vibrations": 3.818}, "cations": {"Dy": {"anions_around": 5.969, "median_bond_angstrom": 2.306}, "Ga": {"anions_around": 4.0, "median_bond_angstrom": 1.9}}, "largest_force_left_ev_angstrom": 0.035, "structure_from_learned_potential": {"lattice_angstrom": [[11.653, 0.0, 0.0], [0.0, 11.653, 0.0], [0.0, 0.0, 11.653]], "sites_fractional": [["O", 0.3843, 0.5132, 0.9179], ["Dy", 0.9844, 0.0391, 0.1039], ["Dy", 0.9541, 0.8152, 0.3272], ["Ga", 0.2135, 0.5137, 0.5468], ["Dy", 0.8087, 0.8278, 0.6084], ["Dy", 0.6134, 0.4491, 0.2406], ["O", 0.8498, 0.6156, 0.6506], ["O", 0.0021, 0.6227, 0.3396], ["O", 0.0127, 0.2256, 0.3458], ["N", 0.7834, 0.7458, 0.2647], ["O", 0.6785, 0.7303, 0.5161], ["O", 0.4729, 0.6435, 0.6588], ["Ga", 0.7259, 0.8643, 0.172], ["Dy", 0.2953, 0.2904, 0.7869], ["N", 0.0228, 0.7057, 0.125], ["Dy", 0.9907, 0.6147, 0.7766], ["Dy", 0.5887, 0.1101, 0.7506], ["Dy", 0.0737, 0.2797, 0.5252], ["Dy", 0.1385, 0.8052, 0.5585], ["Dy", 0.3972, 0.6599, 0.2881], ["O", 0.6967, 0.1905, 0.6166], ["O", 0.3621, 0.5318, 0.449], ["O", 0.6059, 0.9456, 0.2427], ["N", 0.0777, 0.9243, 0.9738], ["N", 0.798, 0.9725, 0.0692], ["Dy", 0.2116, 0.8755, 0.1351], ["Dy", 0.1453, 0.0853, 0.3444], ["N", 0.8408, 0.03, 0.82], ["O", 0.6751, 0.7787, 0.7579], ["Ga", 0.9813, 0.9467, 0.8376], ["N", 0.4957, 0.9231, 0.6361], ["O", 0.5314, 0.3078, 0.1346], ["Ga", 0.7887, 0.113, 0.9679], ["O", 0.959, 0.7936, 0.5103], ["O", 0.77, 0.4367, 0.1239], ["Dy", 0.8771, 0.5821, 0.1974], ["N", 0.7833, 0.4995, 0.3714], ["Dy", 0.4949, 0.9076, 0.06], ["Dy", 0.7506, 0.8628, 0.9144], ["N", 0.1113, 0.6088, 0.6252], ["O", 0.3718, 0.2273, 0.9687], ["Ga", 0.4221, 0.7817, 0.5879], ["N", 0.3167, 0.4387, 0.6582], ["Dy", 0.371, 0.0674, 0.5554], ["Dy", 0.8645, 0.1861, 0.688], ["O", 0.3793, 0.7958, 0.1533], ["O", 0.2873, 0.7804, 0.6748], ["O", 0.915, 0.7762, 0.861], ["N", 0.6572, 0.2079, 0.9179], ["Dy", 0.6674, 0.5981, 0.6914], ["Ga", 0.5305, 0.2062, 0.0125], ["O", 0.9809, 0.1042, 0.5548], ["O", 0.164, 0.8026, 0.3184], ["O", 0.4317, 0.764, 0.8727], ["O", 0.4192, 0.7912, 0.4328], ["O", 0.6376, 0.7774, 0.0465], ["Ga", 0.7087, 0.6496, 0.3802], ["Dy", 0.3491, 0.3414, 0.4012], ["O", 0.4915, 0.0693, 0.4171], ["Dy", 0.8922, 0.3013, 0.2099], ["Dy", 0.7061, 0.3401, 0.4883], ["O", 0.5969, 0.4512, 0.5928], ["O", 0.8962, 0.347, 0.5516], ["O", 0.0207, 0.4361, 0.1772], ["Dy", 0.5703, 0.1515, 0.2726], ["N", 0.1545, 0.6848, 0.8919], ["O", 0.473, 0.0903, 0.1133], ["O", 0.6596, 0.5348, 0.8728], ["O", 0.2529, 0.202, 0.4699], ["O", 0.1905, 0.3762, 0.9484], ["O", 0.2743, 0.3243, 0.235], ["Dy", 0.9443, 0.5363, 0.4955], ["Dy", 0.1216, 0.5375, 0.0241], ["Dy", 0.3032, 0.6084, 0.7774], ["Ga", 0.5295, 0.851, 0.7775], ["O", 0.7493, 0.2162, 0.32], ["N", 0.2363, 0.5553, 0.1972], ["O", 0.483, 0.5391, 0.135], ["Ga", 0.1082, 0.061, 0.6518], ["N", 0.1344, 0.432, 0.4327], ["N", 0.1193, 0.209, 0.7292], ["O", 0.9678, 0.4896, 0.9219], ["O", 0.3245, 0.9634, 0.9826], ["N", 0.0861, 0.9178, 0.7197], ["Dy", 0.2355, 0.8665, 0.8444], ["Dy", 0.7595, 0.3897, 0.9369], ["Dy", 0.025, 0.298, 0.8993], ["Ga", 0.4491, 0.5009, 0.5839], ["N", 0.1975, 0.065, 0.1648], ["O", 0.5658, 0.6082, 0.3309], ["O", 0.1992, 0.9903, 0.5245], ["O", 0.4186, 0.1699, 0.7076], ["N", 0.9096, 0.2107, 0.0379], ["O", 0.7579, 0.9559, 0.4844], ["Dy", 0.3603, 0.4042, 0.0778], ["Dy", 0.8653, 0.0876, 0.406], ["N", 0.9789, 0.9962, 0.2887], ["O", 0.8667, 0.3207, 0.806], ["Dy", 0.5271, 0.6245, 0.9757], ["Ga", 0.0344, 0.7677, 0.9787], ["Dy", 0.5844, 0.8988, 0.4291], ["Ga", 0.312, 0.1048, 0.0634], ["Ga", 0.1526, 0.4299, 0.2723], ["Ga", 0.1282, 0.6622, 0.2481], ["O", 0.5807, 0.963, 0.8818], ["O", 0.5377, 0.3236, 0.3731]]}, "structure_after_r2scan": {"lattice_angstrom": [[11.578, 0.047, 0.15], [0.047, 11.87, -0.085], [0.15, -0.085, 11.394]], "sites_fractional": [["O", 0.3479, 0.5472, 0.9349], ["Dy", 0.9794, 0.041, 0.1175], ["Dy", 0.9418, 0.8097, 0.3274], ["Ga", 0.2144, 0.5076, 0.5426], ["Dy", 0.8139, 0.8077, 0.6111], ["Dy", 0.6124, 0.445, 0.2318], ["O", 0.848, 0.6129, 0.6595], ["O", 0.9951, 0.6143, 0.3237], ["O", 0.006, 0.2207, 0.3535], ["N", 0.7825, 0.7304, 0.2492], ["O", 0.6867, 0.7152, 0.5125], ["O", 0.4707, 0.6388, 0.6504], ["Ga", 0.7206, 0.8533, 0.168], ["Dy", 0.2806, 0.285, 0.7839], ["N", 0.0433, 0.7278, 0.1293], ["Dy", 0.9892, 0.6181, 0.7849], ["Dy", 0.5973, 0.1016, 0.7374], ["Dy", 0.0726, 0.2812, 0.5275], ["Dy", 0.1405, 0.8049, 0.5485], ["Dy", 0.4006, 0.6541, 0.2845], ["O", 0.7237, 0.1846, 0.6163], ["O", 0.362, 0.5251, 0.4424], ["O", 0.5974, 0.9357, 0.2419], ["N", 0.0777, 0.9336, 0.9748], ["N", 0.7943, 0.9698, 0.0774], ["Dy", 0.2085, 0.875, 0.1391], ["Dy", 0.1397, 0.081, 0.3548], ["N", 0.8448, 0.0373, 0.8276], ["O", 0.6736, 0.7742, 0.7588], ["Ga", 0.9856, 0.9579, 0.8386], ["N", 0.5016, 0.9175, 0.6302], ["O", 0.5464, 0.3375, 0.0742], ["Ga", 0.7877, 0.1135, 0.9779], ["O", 0.9621, 0.7592, 0.5085], ["O", 0.7733, 0.4386, 0.1135], ["Dy", 0.895, 0.5807, 0.1612], ["N", 0.7903, 0.4814, 0.3646], ["Dy", 0.4925, 0.9151, 0.0633], ["Dy", 0.7507, 0.8721, 0.9111], ["N", 0.1184, 0.6055, 0.6305], ["O", 0.3627, 0.2236, 0.9663], ["Ga", 0.4265, 0.7786, 0.5828], ["N", 0.3163, 0.4339, 0.656], ["Dy", 0.3727, 0.0668, 0.5546], ["Dy", 0.8805, 0.2049, 0.7174], ["O", 0.3782, 0.7872, 0.1415], ["O", 0.2873, 0.7835, 0.6643], ["O", 0.9123, 0.7786, 0.8627], ["N", 0.6566, 0.1931, 0.905], ["Dy", 0.662, 0.5949, 0.6921], ["Ga", 0.5233, 0.2001, 0.9984], ["O", 0.9789, 0.109, 0.5627], ["O", 0.1664, 0.7963, 0.3368], ["O", 0.4225, 0.772, 0.8646], ["O", 0.4283, 0.7869, 0.4246], ["O", 0.6311, 0.7827, 0.0391], ["Ga", 0.716, 0.6319, 0.3711], ["Dy", 0.3469, 0.3378, 0.3907], ["O", 0.5133, 0.0626, 0.4299], ["Dy", 0.8842, 0.3093, 0.237], ["Dy", 0.7221, 0.3381, 0.4954], ["O", 0.5981, 0.4449, 0.59], ["O", 0.9002, 0.3569, 0.568], ["O", 0.0246, 0.4193, 0.1626], ["Dy", 0.5814, 0.1369, 0.2792], ["N", 0.1557, 0.7049, 0.8805], ["O", 0.4738, 0.1027, 0.119], ["O", 0.628, 0.534, 0.8724], ["O", 0.2575, 0.1991, 0.4655], ["O", 0.189, 0.3849, 0.9427], ["O", 0.2756, 0.3274, 0.2211], ["Dy", 0.9516, 0.5419, 0.4946], ["Dy", 0.1625, 0.5682, 0.0139], ["Dy", 0.2962, 0.6165, 0.7615], ["Ga", 0.53, 0.8518, 0.7762], ["O", 0.7488, 0.2096, 0.337], ["N", 0.2374, 0.5571, 0.2014], ["O", 0.4796, 0.541, 0.1356], ["Ga", 0.1078, 0.0596, 0.6488], ["N", 0.1298, 0.4306, 0.4276], ["N", 0.1186, 0.2066, 0.7212], ["O", 0.9787, 0.535, 0.9603], ["O", 0.3253, 0.9672, 0.9868], ["N", 0.0832, 0.9176, 0.7126], ["Dy", 0.2378, 0.8739, 0.8394], ["Dy", 0.709, 0.3832, 0.9444], ["Dy", 0.0042, 0.3464, 0.9682], ["Ga", 0.4495, 0.4946, 0.5781], ["N", 0.1951, 0.0622, 0.1732], ["O", 0.5689, 0.5958, 0.333], ["O", 0.2034, 0.9881, 0.5193], ["O", 0.4231, 0.1656, 0.7071], ["N", 0.896, 0.2073, 0.0651], ["O", 0.7751, 0.927, 0.4732], ["Dy", 0.3614, 0.4049, 0.0668], ["Dy", 0.8608, 0.0814, 0.4244], ["N", 0.9793, 0.9877, 0.3026], ["O", 0.8667, 0.3457, 0.8411], ["Dy", 0.5079, 0.6415, 0.9804], ["Ga", 0.0345, 0.7802, 0.9763], ["Dy", 0.5931, 0.886, 0.4301], ["Ga", 0.3064, 0.1074, 0.0676], ["Ga", 0.1518, 0.431, 0.2627], ["Ga", 0.1312, 0.6646, 0.2562], ["O", 0.579, 0.9643, 0.8795], ["O", 0.5291, 0.3114, 0.3425]]}, "run_times": ["r²SCAN and HSE06 on the channel's crystal in our DFT code (4 atoms): 11 s on 16 vCPUs (Intel Xeon).", "melt, quench and vibrations of the glass with PET-MAD, 6 runs (106 atoms): 939 to 1,050 s each on 4 vCPUs (Intel Xeon).", "r²SCAN relaxation of the glass in our DFT code, 6 runs (106 atoms): 121 to 593 s each on 16 vCPUs (AMD EPYC, Intel Xeon).", "levels of the glass in our DFT code, once with HSE06 and twice with dielectric-dependent PBE0, 6 runs (106 atoms): 275 to 539 s each on 16 vCPUs (AMD EPYC).", "melt and quench of the insulator on the channel with PET-MAD, 10 runs (291 atoms): 633 to 2,112 s each on 16 vCPUs (AMD EPYC, Intel Xeon).", "r²SCAN relaxation of the stack in our DFT code, 10 runs (381 atoms): 438 to 1,362 s each on 16 vCPUs (AMD EPYC, Intel Xeon)."]}